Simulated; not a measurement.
{"formula": "PdBi", "space_group": "P6_3/mmc", "property": "phonon spectrum", "method": {"name": "harmonic phonons by finite displacements in r²SCAN", "program": "The DFT code for the forces and phonopy 4.13 for the interpolation, with our own scripts for the force constants and sums", "known_error": "In our tests on crystals that r²SCAN makes metals without moments, the entropy at 298 K was typically 2% from the measured one and at worst 13% too low (13 crystals), the highest optical frequency at Γ, without any longitudinal shift, typically 4% and at worst 14% (14), and the zone's boundary wasn't tested."}, "notes": ["The force constants are from frozen waves at 8 distinct wavevectors, on a superlattice that is at least 11 Å across.", "The electrons are smeared by 0.15 eV, which weakens any anomaly that comes from the Fermi surface.", "The sums over the modes are given whether or not the crystal survives to each temperature, and leave out anharmonicity, thermal expansion and the electrons' part.", "The k-points can move a metal's low modes far: in our tests a denser mesh raised one by half in one metal, and made a large imaginary one real in another.", "An instability that the Fermi surface causes between the calculated wavevectors could be missed, as could a weak one to a uniform strain.", "The Debye temperature is that of a Debye spectrum with the same mean frequency, and can lie far from the usual one, which rests on the sound waves.", "The dispersion's lines are in the reciprocal axes of the conventional cell, and run from Γ up to the wave that doubles the primitive cell. A point with * is interpolated, which is least sure for the lowest branches, and can make a real mode imaginary.", "The vibrations are calculated without spin–orbit coupling, which can shift them with such heavy atoms."], "structure": {"cell": {"a": 4.265, "c": 5.747}, "sites": [["Pd", "2a", 0, 0, 0], ["Bi", "2c", "1/3", "2/3", 0.25]], "relaxed_in": "r²SCAN", "starting_structure": "a measured one from the Crystallography Open Database"}, "values": {"has_imaginary_modes": false, "highest_frequency_cm-1": 179, "optical_frequencies_at_gamma_cm-1": [86, 86, 88, 88, 91, 101, 136, 136, 170], "frequencies_at_zone_boundary_cm-1": {"M": [42, 42, 73, 74, 84, 92, 97, 106, 117, 118, 126, 175], "A": [49, 49, 49, 49, 78, 78, 118, 118, 118, 118, 129, 129], "L": [53, 53, 54, 54, 84, 84, 116, 116, 121, 121, 139, 139]}, "dispersion_cm-1": {"(ζ, 0, 0)": {"ζ = 0": [0, 0, 0, 86, 86, 88, 88, 91, 101, 136, 136, 170], "ζ = 1/8*": [11, 20, 36, 78, 84, 86, 89, 100, 102, 134, 134, 171], "ζ = 1/4": [25, 37, 65, 68, 82, 85, 92, 99, 109, 129, 129, 172], "ζ = 3/8*": [37, 44, 68, 73, 85, 95, 95, 96, 115, 123, 126, 174], "ζ = 1/2": [42, 42, 73, 74, 84, 92, 97, 106, 117, 118, 126, 175]}, "(ζ, ζ, 0)": {"ζ = 0": [0, 0, 0, 86, 86, 88, 88, 91, 101, 136, 136, 170], "ζ = 1/6*": [32, 42, 64, 71, 78, 89, 90, 104, 110, 126, 130, 173], "ζ = 1/4": [47, 51, 51, 71, 75, 88, 104, 110, 116, 122, 130, 177], "ζ = 1/3*": [44, 44, 65, 65, 67, 87, 108, 116, 116, 128, 128, 179], "ζ = 1/2": [42, 42, 73, 74, 84, 92, 97, 106, 117, 118, 126, 175]}, "(0, 0, ζ)": {"ζ = 0": [0, 0, 0, 86, 86, 88, 88, 91, 101, 136, 136, 170], "ζ = 1/8*": [13, 13, 25, 79, 79, 91, 95, 95, 102, 134, 134, 167], "ζ = 1/4*": [25, 25, 48, 70, 70, 89, 103, 103, 107, 131, 131, 158], "ζ = 3/8*": [37, 37, 60, 60, 66, 85, 111, 111, 116, 125, 125, 144], "ζ = 1/2": [49, 49, 49, 49, 78, 78, 118, 118, 118, 118, 129, 129]}}, "density_of_states": {"bin_width_cm-1": 10, "percent_of_modes": [0, 1, 1, 3, 11, 7, 6, 9, 12, 2, 10, 14, 12, 4, 2, 1, 2, 2]}, "mean_frequency_cm-1": 93, "mean_frequency_by_element_cm-1": {"Pd": 107, "Bi": 80}, "debye_temperature_of_the_mean_frequency_K": 179, "widest_gap_cm-1": 0, "zero_point_energy_meV_per_atom": 17.3, "vibrational_free_energy_meV_per_atom": {"50 K": 16, "100 K": 7, "200 K": -24, "298 K": -68, "600 K": -246, "1000 K": -543}, "vibrational_entropy_J_per_K_mol_atoms": {"50 K": 9.3, "100 K": 21.9, "200 K": 37.7, "298 K": 47.4, "600 K": 64.6, "1000 K": 77.3}, "isochoric_heat_capacity_J_per_K_mol_atoms": {"50 K": 14.3, "100 K": 21.2, "200 K": 23.9, "298 K": 24.5, "600 K": 24.8, "1000 K": 24.9}, "isochoric_specific_heat_at_298_K_J_per_g_K": 0.155, "mean_on_site_force_constant_N_per_m": {"Pd": 80, "Bi": 90}, "rms_displacement_along_one_axis_at_298_K_Å": {"Pd": 0.111, "Bi": 0.104}, "rms_displacement_along_one_axis_at_0_K_Å": {"Pd": 0.042, "Bi": 0.035}, "rms_displacement_by_axis_at_298_K_Å": {"Pd": {"c": 0.092, "perpendicular to c": 0.12}, "Bi": {"c": 0.11, "perpendicular to c": 0.1}}}, "measured": ["Measured on BiPd (monoclinic, P21): Debye temperature 176 K (single crystal, calorimetric, specific heat).", "Measured on BiPd (monoclinic alpha-BiPd, P21): Debye temperature 163 K (single crystal, calorimetric, heat capacity fit).", "Measured on BiPd (α, monoclinic P2_1, P21): Debye temperature 168.6 K (single crystal, resistivity, parallel-resistor model fit, 50-310 K)."], "ground_state": {"method": "r²SCAN", "program": "dft", "energy_above_hull_meV_per_atom": 0, "magnetic_order": "none"}, "notes_on_the_results": {"notes": ["The zone's boundary is listed only where a wave doubles the cell. The softest mode there has 61% of its kinetic energy on Bi and 39% on Pd, and moves the atoms mostly perpendicular to c. Pd moves furthest.", "The spectrum has no gap wider than 6 cm⁻¹."]}, "run_times": {"this_property": ["r²SCAN single point (4 atoms, 1,920 k-points): 16 s on 4 vCPUs (AMD EPYC).", "r²SCAN single point, 18 runs: from 23 s (4 atoms, 1,920 k-points) to 2.2 min (16 atoms, 480 k-points) on 16 vCPUs (AMD EPYC), summing to 21 min.", "phonopy, phonon spectrum and thermal properties from given force constants (4 atoms): 2 s on 4 vCPUs (Intel Xeon).", "phonopy, phonon density of states from given force constants (4 atoms): 2 s on 4 vCPUs (Intel Xeon).", "phonopy, phonon dispersion from given force constants (4 atoms): 1 s on 4 vCPUs (Intel Xeon).", "Together these used 5.7 vCPU-hours."]}}